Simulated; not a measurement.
{"formula": "YCu5S4", "space_group": "Immm", "property": "electric field gradients and quadrupole couplings", "method": {"name": "r²SCAN", "program": "dft", "known_error": "In our tests on 74 crystals, 83 quadrupole couplings of various elements lay typically 10% from the measured ones, and within 25% four times in five, though small ones can be far off."}, "notes": ["The gradients are for atoms at rest. Vzz is the tensor's principal value of largest size. A coupling is the size of eQVzz/h, for the isotope's tabulated quadrupole moment Q (Stone, IAEA, INDC(NDS)-0833, 2021). A site's number counts its element's sites in the structure's order.", "The remaining notes are on the crystal's structure and ground state.", "r²SCAN puts Cu's and Ag's filled d levels too high, so such a compound's gap is typically 0.6 to 1.1 eV too narrow, and can close."], "caution": "Some of these results are doubtful; see the notes after them.", "structure": {"cell": {"a": 3.81, "b": 6.932, "c": 12.438}, "sites": [["Y", "2a", 0, 0, 0], ["Cu", "2d", 0.5, 0, 0.5], ["Cu", "8l", 0, 0.2966, 0.3182], ["S", "4h", 0, 0.222, 0.5], ["S", "4i", 0, 0, 0.2241]], "relaxed_in": "r²SCAN", "starting_structure": "a calculated one from the Alexandria database"}, "values": {"sites": {"Y": {"Vzz_1e21_V_per_m2": -1.81, "asymmetry": 0.16}, "Cu1": {"Vzz_1e21_V_per_m2": 8.12, "asymmetry": 0.03, "Vzz_axis": "along c", "isotope": "63Cu", "quadrupole_coupling_size_MHz": 43.2, "highest_NQR_line_MHz": 21.6}, "Cu2": {"Vzz_1e21_V_per_m2": 1.28, "asymmetry": 0.33, "Vzz_axis": "along a", "isotope": "63Cu", "quadrupole_coupling_size_MHz": 6.83, "highest_NQR_line_MHz": 3.48}, "S1": {"Vzz_1e21_V_per_m2": -4.69, "asymmetry": 0.85, "isotope": "33S", "quadrupole_coupling_size_MHz": 7.87, "highest_NQR_line_MHz": 4.38}, "S2": {"Vzz_1e21_V_per_m2": -7.81, "asymmetry": 0.38, "isotope": "33S", "quadrupole_coupling_size_MHz": 13.1, "highest_NQR_line_MHz": 6.71}}}, "ground_state": {"method": "r²SCAN", "program": "dft", "energy_above_hull_meV_per_atom": 95, "magnetic_order": "none"}, "notes_on_the_results": {"notes": ["By Löwdin's projections, Cu1's d orbitals hold 9.84 electrons, and dxy + dx²−y² − (dxz + dyz)/2 − dz² is −0.05, with z along the axis of Vzz; Cu2's d orbitals hold 9.82 electrons, and dxy + dx²−y² − (dxz + dyz)/2 − dz² is −0.01, with z along the axis of Vzz. These counts move charge from anions to cations, so they compare only between sites with like neighbours, and to about 0.03 electron. A positive imbalance makes Vzz more positive, but uneven p orbitals, which aren't counted, often outweigh it.", "Where the asymmetry is near 1, Vzz's sign and axis say little."]}, "run_times": {"this_property": ["r²SCAN single point with electric field gradients (10 atoms, 240 k-points): 10 s on 4 vCPUs (AMD EPYC).", "r²SCAN single point (10 atoms, 240 k-points): 17 s on 4 vCPUs (AMD EPYC).", "Together these used 1.8 vCPU-minutes."]}}